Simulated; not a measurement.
{"formula": "Mg2Au3Al2", "space_group": "C2/m", "property": "electric field gradients and quadrupole couplings", "method": {"name": "r²SCAN", "program": "dft", "known_error": "These runs use's own PAW data, which differ from the ground state's."}, "notes": ["The gradients are for atoms at rest. Vzz is the tensor's principal value of largest size. A coupling is the size of eQVzz/h, for the isotope's tabulated quadrupole moment Q (Stone, IAEA, INDC(NDS)-0833, 2021). A site's number counts its element's sites in the structure's order.", "Spin–orbit coupling is left out, which can move the gradients at and beside Au. In our tests it moved some heavy elements' by next to nothing, and Bi's in Bi₂Se₃ by over half."], "caution": "Some of these results are doubtful; see the notes after them.", "values": {"sites": {"Mg": {"Vzz_1e21_V_per_m2": 1.24, "asymmetry": 0.02, "isotope": "25Mg", "quadrupole_coupling_size_MHz": 5.97, "highest_NQR_line_MHz": 1.79}, "Au1": {"Vzz_1e21_V_per_m2": -0.27, "asymmetry": 0.54, "Vzz_axis": "at 38° to its shortest bond (to Al)", "isotope": "197Au", "quadrupole_coupling_size_MHz": 3.52, "highest_NQR_line_MHz": 1.84}, "Au2": {"Vzz_1e21_V_per_m2": 4.75, "asymmetry": 0.1, "Vzz_axis": "towards a neighbouring Al", "isotope": "197Au", "quadrupole_coupling_size_MHz": 62.8, "highest_NQR_line_MHz": 31.5}, "Al": {"Vzz_1e21_V_per_m2": -1.64, "asymmetry": 0.03, "isotope": "27Al", "quadrupole_coupling_size_MHz": 5.8, "highest_NQR_line_MHz": 1.74}}}, "structure": {"cell": {"a": 7.835, "b": 4.527, "c": 7.617, "beta": 110.28}, "sites": [["Mg", "4i", 0.3803, 0, 0.1386], ["Au", "2a", 0, 0, 0], ["Au", "4i", 0.2392, 0, 0.7232], ["Al", "4i", 0.1265, 0, 0.3732]], "relaxed_in": "r²SCAN", "starting_structure": "a calculated one from the Alexandria database"}, "ground_state": {"method": "r²SCAN", "program": "dft", "energy_above_hull_meV_per_atom": 69, "magnetic_order": "none"}, "notes_on_the_results": {"notes": ["At Au1, a coarser mesh of k-points changes the gradient by 20%.", "By Löwdin's projections in the DFT code, Au1's d orbitals hold 9.75 electrons, and dxy + dx²−y² − (dxz + dyz)/2 − dz² is +0.03, with z along the axis of Vzz; Au2's d orbitals hold 9.68 electrons, and dxy + dx²−y² − (dxz + dyz)/2 − dz² is +0.02, with z along the axis of Vzz. These counts move charge from anions to cations, so they compare only between sites with like neighbours, and to about 0.03 electron. A positive imbalance makes Vzz more positive, but uneven p orbitals, which aren't counted, often outweigh it.", "The gradient at Au1 and Au2 is less sure than the known error says. Those of linear gold(I) were 11 to 38% too small, and those of square-planar gold(III) up to 1.9 mm/s off, most of all where the measured one is near zero.", "At Mg and Al, a coarser mesh of k-points may change the gradient by up to a quarter, or by 0.04 × 10²¹ V/m² where it is small.", "The remaining notes are on the crystal's structure and ground state.", "The crystal's structure is within 0.1 Å of space group R-3m.", "The crystal's relaxation began in space group P-1 with 7 atoms in the primitive cell, and ended within 0.03 Å of the higher symmetry of space group C2/m."]}, "run_times": {"this_property": ["r²SCAN single point with electric field gradients (7 atoms, 3,420 k-points): 65 s on 16 vCPUs (Intel Xeon).", "r²SCAN single point with electric field gradients on a coarser k-mesh as a check (7 atoms, 1,470 k-points): 3.0 min on 4 vCPUs (Intel Xeon).", "r²SCAN single point (7 atoms, 792 k-points): 17 s on 16 vCPUs (AMD EPYC).", "Together these used 34 vCPU-minutes."]}}